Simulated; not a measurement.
{"formula": "AuNb2S4", "space_group": "P3m1", "property": "electric field gradients and quadrupole couplings", "method": {"name": "r²SCAN+rVV10", "program": "dft", "known_error": "These runs use's own PAW data, which differ from the ground state's."}, "notes": ["The gradients are for atoms at rest. Vzz is the tensor's principal value of largest size. A coupling is the size of eQVzz/h, for the isotope's tabulated quadrupole moment Q (Stone, IAEA, INDC(NDS)-0833, 2021). A site's number counts its element's sites in the structure's order.", "Spin–orbit coupling is left out, which can move the gradients at and beside Au. In our tests it moved some heavy elements' by next to nothing, and Bi's in Bi₂Se₃ by over half."], "values": {"sites": {"Au": {"Vzz_1e21_V_per_m2": -20.5, "asymmetry": 0.0, "Vzz_axis": "along c (towards a neighbouring S)", "isotope": "197Au", "quadrupole_coupling_size_MHz": 271, "highest_NQR_line_MHz": 135}, "Nb1": {"Vzz_1e21_V_per_m2": -0.97, "asymmetry": 0.0, "isotope": "93Nb", "quadrupole_coupling_size_MHz": 7.49, "highest_NQR_line_MHz": 1.25}, "Nb2": {"Vzz_1e21_V_per_m2": -4.6, "asymmetry": 0.0, "isotope": "93Nb", "quadrupole_coupling_size_MHz": 35.6, "highest_NQR_line_MHz": 5.93}, "S1": {"Vzz_1e21_V_per_m2": -1.62, "asymmetry": 0.0, "isotope": "33S", "quadrupole_coupling_size_MHz": 2.72, "highest_NQR_line_MHz": 1.36}, "S2": {"Vzz_1e21_V_per_m2": 6.24, "asymmetry": 0.0, "isotope": "33S", "quadrupole_coupling_size_MHz": 10.5, "highest_NQR_line_MHz": 5.23}, "S3": {"Vzz_1e21_V_per_m2": 1.18, "asymmetry": 0.0, "isotope": "33S", "quadrupole_coupling_size_MHz": 1.99, "highest_NQR_line_MHz": 0.993}, "S4": {"Vzz_1e21_V_per_m2": -3.1, "asymmetry": 0.0, "isotope": "33S", "quadrupole_coupling_size_MHz": 5.2, "highest_NQR_line_MHz": 2.6}}}, "structure": {"cell": {"a": 3.372, "c": 13.306}, "sites": [["Au", "1a", 0, 0, 0], ["Nb", "1a", 0, 0, 0.2578], ["Nb", "1b", "1/3", "2/3", 0.7106], ["S", "1a", 0, 0, 0.5978], ["S", "1a", 0, 0, 0.8266], ["S", "1b", "1/3", "2/3", 0.1409], ["S", "1b", "1/3", "2/3", 0.3716]], "relaxed_in": "r²SCAN+rVV10", "starting_structure": "a guess, made by putting other elements into another crystal's structure, and relaxing or resizing it with learned potentials"}, "ground_state": {"method": "r²SCAN+rVV10", "program": "dft", "energy_above_hull_meV_per_atom": 90, "magnetic_order": "none"}, "notes_on_the_results": {"notes": ["By Löwdin's projections in the DFT code, Au's d orbitals hold 9.73 electrons, and dxy + dx²−y² − (dxz + dyz)/2 − dz² is +0.13, with z along the axis of Vzz. These counts move charge from anions to cations, so they compare only between sites with like neighbours, and to about 0.03 electron. A positive imbalance makes Vzz more positive, but uneven p orbitals, which aren't counted, often outweigh it.", "The gradient at Au is less sure than the known error says. Those of linear gold(I) were 11 to 38% too small, and those of square-planar gold(III) up to 1.9 mm/s off, most of all where the measured one is near zero.", "At Nb1, Nb2, S1, S2, S3 and S4, a coarser mesh of k-points may change the gradient by up to a quarter, or by 0.04 × 10²¹ V/m² where it is small."]}, "run_times": {"this_property": ["r²SCAN+rVV10 single point with electric field gradients (7 atoms, 3,888 k-points): 2.5 min on 4 vCPUs (Intel Xeon).", "r²SCAN+rVV10 single point with electric field gradients on a coarser k-mesh as a check (7 atoms, 1,805 k-points): 28 s on 4 vCPUs (Intel Xeon).", "r²SCAN+rVV10 single point (7 atoms, 900 k-points, spin-polarised): 78 s on 16 vCPUs (Intel Xeon).", "Together these used 32 vCPU-minutes."]}}